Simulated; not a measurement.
{"formula": "ZnTiN2", "space_group": "I-42d", "property": "refractive index and optical absorption", "method": {"name": "r²SCAN by independent particles, moved to HSE06's gap, without excitons, local fields, phonons or spin–orbit coupling", "program": "dft", "known_error": "In our tests on 54 crystals with direct gaps over 1.2 eV, it missed the refractive index measured below the gap by 3% on average, while Abbe numbers were about a quarter too high, and absorption near the edge was often only half the measured."}, "notes": ["The onsets share the error of HSE06's gap. In our tests on 150 semiconductors to which it gave 1 to 4 eV, HSE06 missed the measured gap by 0.3 eV on average, and was up to about 1 eV too narrow in ionic ones.", "Coordinates of k are in the reciprocal axes of the conventional cell.", "The remaining notes are on the crystal's structure and ground state.", "The gap in r²SCAN is typically 20 to 30% too narrow, by our tests."], "caution": "Some of these results are doubtful; see the notes after them.", "structure": {"cell": {"a": 4.576, "c": 9.133}, "sites": [["Zn", "4a", 0, 0, 0], ["Ti", "4b", 0, 0, 0.5], ["N", "8d", 0.2726, 0.25, 0.125]], "relaxed_in": "r²SCAN", "starting_structure": "a calculated one from the Alexandria database"}, "values": {"refractive_index_at_long_wavelengths": 2.6, "electronic_permittivity": 6.78, "refractive_index_at_589_nm": 2.75, "refractive_index_at_589_nm_by_polarisation": {"across c": 2.72, "along c": 2.8}, "birefringence_at_long_wavelengths": 0.063, "birefringence_at_589_nm": 0.078, "abbe_number": 15, "onset_of_direct_absorption_at_1_per_μm_eV": 3.7, "onset_above_band_gap_eV": 0.97, "onset_of_direct_absorption_at_10_per_μm_eV": 3.97, "direct_absorption_at_589_nm_per_μm": 0, "efficiency_of_an_ideal_solar_cell_0.5_μm_thick_by_direct_absorption_percent": 0.4}, "ground_state": {"method": "r²SCAN", "program": "dft", "energy_above_hull_meV_per_atom": 11, "magnetic_order": "none"}, "notes_on_the_results": {"notes": ["Every transition is moved up by 0.84 eV, which makes the least direct gap 3.69 eV, as in HSE06. The band gap in HSE06 is 2.74 eV, and without phonons nothing is absorbed between the two.", "The transition across r²SCAN's least direct gap, at a point near k = (0.21, 0, 0), is weak: its Kane energy 2|p|²/m is 0.30 eV, as a mean over polarisations (0.32 across c and 0.25 along c). The first transition at that point whose mean Kane energy is 1 eV or more lies 0.89 eV higher.", "The polarisations' onsets lie close together: their spread, from where one reaches 1 per μm to where all do, is 0.01 eV.", "Up to 11 eV, the mean ε₂, smoothed, has a peak of 12 at 5.4 eV.", "Sunlight (AM1.5G) offers 3.6 mA/cm² above the band gap of 2.74 eV, of which a film 500 nm thick on a mirror, with no reflection at its front, absorbs 0.2. With only the radiative loss of a perfect absorber with that gap, a film's efficiency would be 0.4%. That counts only direct absorption. With so indirect a gap a real film also absorbs with a phonon's help, as silicon does, and could be far more efficient.", "The remaining notes are on the crystal's structure and ground state.", "The crystal lies 11 meV per atom above another structure of this formula, one from the Materials Project in space group Pna2_1."]}, "run_times": {"this_property": ["HSE06 single point with band energies (8 atoms, 5×5×5 k-mesh, bands at 3 k-points): 77 s on 16 vCPUs (Intel Xeon).", "r²SCAN single point with independent-particle optics, 2 runs (8 atoms, 200 k-points): 21 s (1 k-point for the optics, 23 empty bands) and 2.7 min (33 empty bands) on 4 vCPUs (Intel Xeon).", "Together these used 33 vCPU-minutes."]}}